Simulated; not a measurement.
{"material": "amorphous Ge₅₀Ta₅₀ oxide", "family": "optical oxide films and glasses", "design": {"base": "Ta", "second": "Ge", "second_percent": 50, "third": null, "third_percent": 0, "fourth": null, "fourth_percent": 0}, "nominal_atomic_percent": {"Ge": 15.38, "O": 69.23, "Ta": 15.38}, "method": "One cell of this glass, which learned potentials quenched from the melt and DFT then relaxed. One cell's values scatter about the glass's. Springs kept the hot anions from pairing. So fast a quench leaves more disorder than a real glass has, and the composition may really crystallise or unmix. VASP then calculated the cells in r²SCAN+rVV10 at one k-point, without spin. A cell counts as relaxed if no force is over 0.15 eV/Å. A learned potential proposes how the ions follow a strain or a field, and directions in which it slides are pinned. That can leave one cell's modulus a fifth too high. The moduli are Voigt's averages, an upper bound. Neighbours are counted within 1.32 times the cation's usual distance to its three nearest anions, and their means are over the cations. The mean bond length averages each kind of bond's median. The formation energy is from the elements' crystals and molecules, whose runs had their own cutoff and k-meshes, with no correction. The electrons' responses are plain r²SCAN's. The spectrum is of independent electrons on a finer mesh, with the empty bands raised by HSE06's shift. Tauc's line is fitted where α is 30,000 to 200,000 per cm, and no gap is given where it ends well below the cells' lowest transitions. The index is at 633 nm, from ε∞ in a finite field, with that spectrum's dispersion.", "check_against_measurements": {"summary": "Against measurements on dense films and bulk glasses of oxides and oxynitrides, this method's mean error, and its root-mean-square error in a change, were: density 1% low and 5% (45 cases); Young's modulus 18% low and 21% (29 cases); index 1% high and 3% (34 cases); dielectric constant κ 3% low and 37% (76 cases); Tauc gap 13% low and 23% (31 cases, and 1 with no value). Over amorphous materials of all sorts, they were 1% high and 2% for 50 bond lengths, and 1% high and 13% for 53 coordination numbers. No formation energy or thermal conductivity was compared.", "properties": {"density": {"bar": "met", "least_change_taken_as_resolved": "12%"}, "Young's modulus": {"bar": "missed, with an error in a change of 21% (23% among films), against a bar of 11% and 64% for predicting no change", "least_change_taken_as_resolved": "26%"}, "refractive index": {"bar": "missed, with an error in a change of 4.1% among films, against a bar of 3.5% and 19% for predicting no change", "least_change_taken_as_resolved": "7%"}, "dielectric constant κ": {"bar": "missed, with an error in a change of 37% (45% among films), against a bar of 15% and 90% for predicting no change", "least_change_taken_as_resolved": "57%"}, "Tauc gap": {"bar": "missed, with an error in a change of 23%, against a bar of 9% and 39% for predicting no change", "least_change_taken_as_resolved": "26%"}, "mean bond length": {"bar": "missed, with an error in a change of 2.7% among films, against a bar of 2% and 22% for predicting no change", "least_change_taken_as_resolved": "4%"}, "mean coordination number": {"bar": "missed, with an error in a change of 13% (15% among films), against a bar of 10% and 69% for predicting no change", "least_change_taken_as_resolved": "17%"}}}, "atoms_in_the_cell": {"Ge": 16, "O": 72, "Ta": 16}, "density_g_per_cm3": 5.663, "youngs_modulus_gpa": 70.382, "mean_coordination": 4.812, "mean_bond_length_angstrom": 1.858, "formation_energy_ev_per_atom": -2.375, "static_dielectric_constant": 10.664, "refractive_index": 1.873, "tauc_gap_ev": 4.892, "bulk_modulus_gpa": 50.392, "shear_modulus_gpa": 27.77, "electronic_dielectric_constant": 3.396, "hse06_gap_between_levels_at_gamma_ev": 4.613, "failures": [], "structure_from_the_learned_potential": {"cubic_cell_side_angstrom": 11.589, "positions_angstrom": {"Ge": [[6.778, 6.984, 8.532], [1.867, 7.526, 11.541], [5.836, 9.534, 7.131], [5.855, 2.431, 10.594], [8.433, 1.523, 4.617], [0.212, 9.192, 4.825], [6.584, 4.769, 2.187], [1.465, 0.133, 5.764], [9.37, 10.443, 8.458], [5.643, 2.164, 2.985], [8.623, 0.992, 9.752], [7.153, 9.178, 1.87], [3.238, 9.245, 5.645], [11.385, 6.851, 2.426], [10.745, 9.788, 1.871], [7.303, 6.78, 11.554]], "O": [[7.364, 4.563, 3.757], [10.362, 8.089, 1.676], [6.634, 9.423, 5.562], [8.029, 10.885, 9.499], [11.269, 3.38, 7.726], [0.292, 9.852, 3.194], [7.42, 6.593, 7.002], [5.205, 6.138, 8.726], [3.958, 8.674, 4.182], [6.466, 6.834, 4.652], [1.052, 2.792, 10.143], [2.426, 2.875, 1.225], [5.982, 4.171, 10.721], [8.559, 3.996, 6.634], [0.143, 7.246, 4.104], [6.069, 3.18, 1.594], [1.488, 0.635, 4.1], [7.849, 8.341, 0.483], [2.284, 3.165, 4.604], [10.186, 8.587, 5.404], [2.086, 0.26, 1.718], [3.027, 10.962, 5.972], [3.903, 5.826, 4.76], [4.474, 2.263, 6.408], [6.52, 8.719, 8.51], [4.09, 1.365, 2.951], [7.023, 10.83, 1.298], [2.664, 4.276, 6.977], [1.25, 6.803, 1.435], [9.442, 2.798, 3.896], [9.219, 6.083, 5.016], [5.715, 8.35, 2.325], [0.74, 7.871, 10.277], [3.008, 6.425, 10.866], [7.77, 5.521, 1.11], [9.605, 11.083, 2.043], [4.273, 8.756, 6.968], [7.805, 1.761, 8.197], [7.181, 1.296, 3.133], [9.506, 2.8, 9.594], [5.395, 2.129, 8.935], [10.592, 5.305, 2.566], [2.645, 9.097, 0.322], [3.444, 3.886, 10.238], [5.561, 6.71, 11.417], [0.35, 2.577, 2.658], [0.109, 4.86, 5.585], [8.985, 2.393, 1.479], [2.222, 0.459, 10.581], [5.837, 4.571, 6.287], [5.665, 11.256, 7.393], [10.808, 3.803, 0.382], [1.675, 8.546, 5.518], [9.518, 0.494, 11.256], [4.509, 1.69, 11.412], [7.048, 1.775, 5.679], [9.733, 1.542, 5.997], [0.624, 7.23, 7.326], [10.057, 0.525, 8.563], [5.035, 3.43, 4.029], [10.285, 9.005, 8.855], [8.739, 11.353, 4.488], [0.105, 10.656, 5.885], [0.022, 10.292, 0.411], [8.684, 10.139, 6.916], [11.142, 5.547, 9.715], [7.306, 1.519, 11.011], [8.194, 9.003, 3.294], [5.137, 5.736, 2.338], [7.853, 6.593, 9.881], [1.334, 1.586, 6.685], [9.916, 6.455, 7.545]], "Ta": [[5.941, 1.5, 7.232], [8.464, 9.656, 5.097], [11.063, 3.745, 10.176], [1.806, 10.803, 0.302], [4.58, 5.484, 10.355], [10.797, 6.506, 5.876], [7.497, 5.319, 5.553], [9.473, 2.6, 7.447], [8.39, 0.632, 1.128], [2.742, 2.372, 11.084], [4.184, 4.109, 5.537], [11.168, 7.316, 8.813], [2.231, 1.927, 3.019], [4.986, 7.132, 3.665], [10.351, 3.429, 2.331], [1.171, 3.456, 6.362]]}}, "structure_relaxed_by_dft": {"cubic_cell_side_angstrom": 11.516, "positions_angstrom": {"Ge": [[6.71, 6.871, 8.469], [1.907, 7.514, 11.501], [5.807, 9.441, 7.091], [5.76, 2.36, 10.623], [8.398, 1.49, 4.632], [0.235, 9.142, 4.717], [6.52, 4.658, 2.157], [1.449, 0.185, 5.516], [9.316, 10.386, 8.402], [5.585, 2.067, 3.017], [8.558, 0.988, 9.741], [7.133, 9.074, 1.845], [3.213, 9.207, 5.558], [11.335, 6.859, 2.393], [10.758, 9.783, 1.769], [7.256, 6.679, 11.462]], "O": [[7.338, 4.449, 3.712], [10.349, 8.083, 1.574], [6.552, 9.316, 5.491], [7.984, 10.804, 9.471], [11.228, 3.359, 7.817], [0.434, 9.741, 3.054], [7.357, 6.544, 6.923], [5.154, 5.983, 8.637], [3.848, 8.57, 4.079], [6.421, 6.718, 4.57], [0.958, 2.701, 10.356], [2.628, 3.187, 1.345], [5.929, 4.101, 10.721], [8.545, 3.956, 6.601], [0.182, 7.238, 4.08], [6.019, 3.052, 1.593], [1.442, 0.704, 3.849], [7.825, 8.241, 0.449], [2.271, 3.23, 4.62], [10.147, 8.545, 5.372], [2.064, 0.745, 1.317], [3.027, 10.957, 5.721], [3.866, 5.781, 4.767], [4.392, 2.222, 6.392], [6.432, 8.607, 8.493], [4.037, 1.264, 2.971], [6.993, 10.737, 1.314], [2.654, 4.257, 7.006], [1.31, 6.761, 1.465], [9.418, 2.771, 3.93], [9.169, 6.052, 4.976], [5.687, 8.245, 2.28], [0.766, 7.882, 10.252], [2.957, 6.342, 10.79], [7.715, 5.426, 1.101], [9.594, 11.033, 2.059], [4.215, 8.721, 6.904], [7.73, 1.76, 8.175], [7.15, 1.236, 3.154], [9.4, 2.795, 9.596], [5.333, 2.068, 8.947], [10.476, 5.364, 2.597], [2.683, 9.082, 0.348], [3.398, 3.731, 10.253], [5.512, 6.631, 11.295], [0.373, 2.728, 2.568], [0.063, 4.803, 5.56], [8.894, 2.405, 1.522], [2.261, 0.373, 10.285], [5.828, 4.48, 6.267], [5.634, 11.16, 7.374], [10.573, 3.931, 0.406], [1.619, 8.559, 5.61], [9.487, 0.521, 11.224], [4.45, 1.545, 11.438], [6.986, 1.743, 5.668], [9.696, 1.504, 5.999], [0.696, 7.055, 7.309], [9.981, 0.554, 8.507], [4.961, 3.384, 4.004], [10.348, 9.034, 8.781], [8.71, 11.248, 4.488], [0.058, 10.676, 5.652], [0.081, 10.331, 0.31], [8.542, 9.995, 6.917], [11.083, 5.547, 9.666], [7.24, 1.472, 10.998], [8.182, 8.89, 3.261], [5.056, 5.62, 2.293], [7.822, 6.468, 9.79], [1.265, 1.583, 6.525], [9.822, 6.569, 7.502]], "Ta": [[5.874, 1.478, 7.23], [8.404, 9.548, 5.063], [10.955, 3.744, 10.16], [1.873, 10.812, 0.187], [4.51, 5.37, 10.286], [10.739, 6.502, 5.848], [7.469, 5.245, 5.497], [9.422, 2.548, 7.458], [8.331, 0.638, 1.168], [2.678, 2.275, 11.21], [4.139, 4.069, 5.555], [11.153, 7.291, 8.775], [2.273, 2.134, 2.983], [4.921, 7.033, 3.604], [10.243, 3.491, 2.354], [1.13, 3.464, 6.402]]}}, "run_times": ["melt and quench on the learned potential PET-MAD-S 1.6 (with VASP's single points, to correct its pressure), 6 runs (104 atoms): 7,595 to 14,475 s each on 4 vCPUs (AMD EPYC, Intel Xeon).", "r²SCAN+rVV10 relaxation in VASP, 6 runs (104 atoms): 1,146 to 3,956 s each on 16 vCPUs (AMD EPYC, Intel Xeon).", "r²SCAN response to a field in VASP, 4 runs (104 atoms): 1,537 to 3,953 s each on 16 vCPUs (AMD EPYC, Intel Xeon).", "r²SCAN response to a field in VASP (again, by damped steps, as the Born charges had missed their sum rule) (104 atoms): 3,497 s on 16 vCPUs (AMD EPYC).", "r²SCAN+rVV10 force constants in VASP, 4 runs (104 atoms): 875 to 1,593 s each on 16 vCPUs (AMD EPYC).", "r²SCAN+rVV10 elastic constants in VASP, 5 runs (104 atoms): 1,639 to 2,736 s each on 16 vCPUs (AMD EPYC).", "HSE06 levels in VASP, 4 runs (104 atoms): 273 to 478 s each on 16 vCPUs (AMD EPYC, Intel Xeon).", "r²SCAN optical spectrum in VASP, 4 runs (104 atoms): 564 to 1,170 s each on 16 vCPUs (AMD EPYC, Intel Xeon).", "r²SCAN+rVV10 elastic constants in VASP, with no result: 1,988 s on 16 vCPUs (AMD EPYC)."]}